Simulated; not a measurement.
{"material": "amorphous Ni₆₆Si₃₄", "nominal_atomic_percent": {"Ni": 66.0, "Si": 34.0}, "how_its_cells_were_made": "The learned potential PET-MAD-S 1.6 cooled 6 melts of about 100 atoms (starting temperature 1600 to 2100 K) at 18 to 68 K/ps, with its pressure corrected to DFT's, to 45% of their starting temperature, and then to 300 K in a few ps. VASP, in r²SCAN at one k-point, without spin, then relaxed each glass's atoms and volume at 0 K. So fast a quench leaves more disorder than a real glass has, and the composition may really crystallise or unmix.", "cell": "Number 3 of 5. One cell's values scatter about the glass's.", "atoms_in_the_cell": {"Ni": 66, "Si": 34}, "structure": {"method": "A learned potential's quench, relaxed in r²SCAN by VASP.", "cubic_cell_side_angstrom": 10.325, "positions_angstrom": {"Ni": [[1.66, 9.98, 4.26], [8.82, 2.33, 5.39], [6.84, 1.1, 6.73], [7.01, 3.77, 1.32], [2.11, 3.1, 0.9], [2.28, 3.81, 7.91], [4.38, 8.69, 1.32], [2.75, 9.79, 9.96], [5.46, 9.37, 7.49], [4.41, 3.94, 1.22], [9.43, 9.03, 9.6], [8.43, 6.78, 9.07], [9.64, 8.98, 5.16], [6.57, 5.67, 4.78], [7.68, 9.03, 6.7], [4.94, 3.83, 4.7], [0.18, 2.66, 7.31], [4.61, 3.09, 7.25], [10.0, 2.45, 1.3], [3.76, 1.35, 4.12], [6.38, 6.08, 2.31], [0.03, 4.83, 1.12], [8.6, 7.85, 1.41], [7.06, 0.72, 8.98], [9.73, 1.44, 9.4], [10.03, 0.96, 3.57], [4.14, 7.79, 9.22], [8.37, 6.77, 6.42], [4.88, 7.55, 4.05], [2.49, 1.23, 6.68], [0.72, 6.83, 6.16], [8.71, 3.93, 9.67], [8.02, 9.77, 3.02], [8.66, 5.37, 2.96], [0.83, 5.15, 3.81], [0.99, 2.73, 4.84], [2.94, 3.61, 3.34], [4.11, 6.28, 0.95], [6.88, 3.63, 6.29], [5.57, 1.8, 0.4], [3.99, 7.32, 6.72], [5.66, 0.26, 2.46], [7.21, 9.81, 0.7], [1.36, 9.21, 6.55], [10.3, 5.3, 8.12], [9.51, 0.09, 1.24], [6.38, 3.42, 8.92], [4.28, 5.2, 8.69], [6.35, 7.43, 0.19], [7.6, 7.7, 4.18], [3.74, 9.5, 5.58], [2.79, 7.2, 2.88], [0.52, 7.0, 2.12], [6.01, 9.69, 4.76], [1.43, 7.87, 8.68], [7.94, 1.9, 2.73], [9.15, 4.75, 5.45], [2.01, 1.74, 9.08], [6.28, 1.78, 4.49], [1.94, 5.54, 9.89], [2.96, 5.62, 5.11], [9.24, 0.35, 7.31], [1.8, 9.37, 1.93], [4.32, 1.02, 8.52], [3.44, 1.0, 1.55], [6.19, 6.69, 8.04]], "Si": [[5.06, 5.23, 6.52], [7.3, 3.75, 3.95], [3.22, 9.39, 7.81], [0.98, 4.57, 6.14], [3.93, 3.04, 9.52], [9.74, 3.37, 3.31], [3.76, 9.53, 3.29], [6.13, 7.66, 5.94], [6.4, 8.36, 2.37], [9.73, 8.23, 7.47], [5.16, 9.92, 9.99], [0.37, 0.81, 5.76], [0.01, 6.9, 10.24], [4.4, 5.47, 3.19], [2.38, 7.67, 0.54], [2.4, 6.05, 7.67], [5.22, 2.48, 2.64], [0.85, 10.2, 8.54], [4.77, 1.09, 6.16], [0.6, 3.52, 9.57], [7.93, 5.0, 7.72], [1.2, 0.83, 0.62], [10.14, 8.98, 2.91], [5.88, 5.24, 10.27], [8.05, 0.31, 5.01], [3.04, 3.2, 5.65], [7.22, 8.75, 8.92], [2.21, 5.2, 1.87], [2.38, 7.82, 4.96], [9.67, 6.83, 4.31], [7.91, 1.81, 0.45], [8.26, 2.47, 7.8], [8.18, 5.7, 0.78], [1.72, 1.73, 2.86]]}}, "density": {"method": "The volume that VASP's r²SCAN gave after the learned potential's quench.", "known_error": "Against 31 measured amorphous metals it was 3% high on average, and its root-mean-square error in a change was 9%.", "g_per_cm3": 7.28}, "resistivity": {"method": "Calculated by the Kubo–Greenwood formula, in r²SCAN without spin, by our plane-wave PAW DFT code, at 500 eV on a shifted 3×3×3 mesh. The formula's delta function is broadened to a half-width of 0.1 eV at 1/e of its height. The conductivity is averaged over the axes. The structure is VASP's relaxed one, with no thermal motion, so the temperature enters only by the Fermi function. Spin–orbit coupling, localisation beyond the cell, and a real sample's impurities, voids and surfaces are left out.", "known_error": "It narrowly missed our bar on 93 measured amorphous metals with under 40% of Mn, Fe and Co. It was about 10% low on average, and the root-mean-square error of the logarithm was 26% (32% among films), against 53% for one constant. By a split made afterwards, the 71 that are based on transition metals give 21% against 28%, with 83% of clearly different pairs in the right order, where our bar is 85%. All ten that measure over 300 µΩ cm came out at 0.4 to 0.7 of that. Only one of the 93 held nitrogen, and none was a boride or phosphide of an early transition metal.", "at_300_k_microohm_cm": 170.0, "at_other_broadenings_microohm_cm": {"0.05 eV": 183.0, "0.2 eV": 161.0, "0.4 eV": 159.0}, "notes_on_the_results": {"cautions": ["Among the checked alloys that were calculated at 100 to 200 µΩ cm, one constant did as well as this method (22%), so a small difference from another such alloy may not be real."]}}, "density_of_states": {"method": "Our sums over the same levels, in r²SCAN without spin, by our plane-wave PAW DFT code, each broadened by exp(−x²/s²) with s = 0.15 eV, and counting both spins.", "known_error": "It wasn't checked against measurements. A measured Sommerfeld coefficient is larger than the bare one, by the electrons' coupling to vibrations and spins.", "at_the_fermi_level_per_ev_and_atom": 0.42}, "run_times": ["r²SCAN ground state and Kubo–Greenwood sums in our DFT code (100 atoms): 165 s on 16 vCPUs (AMD EPYC)."]}